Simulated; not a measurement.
{"formula": "LiNbO2", "space_group": "R3m", "property": "point defect", "of": {"defect": "interstitial H"}, "method": {"name": "HSE06 supercell at one k-point, with the atoms held where r²SCAN left them after a search in PBEsol, and corrected for its size", "program": "VASP 6.6.1, with our DFT code for the band gap and the permittivities, and pydefect 0.10.1 for the correction"}, "notes": ["Charges from +1 to −1 were calculated, in a supercell of 80 atoms whose images lie 9.9 Å apart. There, at one mean-value k-point, away from Γ, VASP relaxed 14 defect structures with PBEsol, and then, with r²SCAN, the best at each charge that the defect held. A relaxation stops, often at its first step in the second functional, once it is predicted to gain under 4 meV more in the first or 8 meV in the second, and that gain is counted. One that runs out of steps may have up to 50 meV left. The size correction (after Kumagai and Oba) uses a static permittivity of 8.3 to 18.1 by axis.", "Only its likeliest places were calculated, so a lower one may have been missed. Only the nearest neighbours are listed, so longer bonds may be left out.", "The remaining notes are on the crystal's structure and ground state.", "The gap in r²SCAN is typically 20 to 30% too narrow, by our tests."], "caution": "Some of these results are doubtful; see the notes after them.", "structure": {"cell": {"a": 2.896, "c": 15.904}, "sites": [["Li", "3a", 0, 0, 0], ["Nb", "3a", 0, 0, 0.1717], ["O", "3a", 0, 0, 0.4216], ["O", "3a", 0, 0, 0.5889]], "relaxed_in": "r²SCAN", "starting_structure": "a calculated one from the Alexandria database"}, "values": {"host_band_gap_eV": 2.45, "stable_charges": [1, 0, -1], "transition_levels": [{"charges": "+1/0", "above_valence_band_eV": 1.77, "below_conduction_band_eV": 0.68}, {"charges": "0/-1", "above_valence_band_eV": 1.98, "below_conduction_band_eV": 0.47}]}, "ground_state": {"method": "r²SCAN", "program": "our DFT code", "energy_above_hull_meV_per_atom": 26, "magnetic_order": "none"}, "notes_on_the_results": {"notes": ["VASP then ran HSE06 on three of the defect's structures and on the perfect cell, with the atoms held. Those are the states that were stable in r²SCAN or might become so, and the hybrid hasn't tested any other charge. The valence-band top is the perfect cell's highest level, moved by r²SCAN's step from its k-point to the true top, and the gap of 2.4 eV is HSE06's by our DFT code.", "As the Fermi level rises through the gap, the defect's charge goes from +1 to 0, then −1. (+1/0) lies 1.77 eV above the valence-band top and 0.68 eV below the conduction-band bottom. (0/−1) lies 1.98 eV above the valence-band top and 0.47 eV below the conduction-band bottom.", "Counting from the valence-band top, the study from r²SCAN's energies, in the same gap, has (+1/0) at 1.53 eV; (0/−1) at 2.04 eV.", "At a charge of +1, it has 3 Nb at 1.75 Å. At a charge of 0, with one unpaired electron and 42% of the atoms' spin on one Nb, it has 3 Nb at 1.75 Å. At a charge of −1, it has 2 Nb at 1.84 to 1.95 Å, 3 O at 1.87 to 2.01 Å and 2 Li at 2.17 to 2.21 Å.", "The charge 0 is stable by only 0.10 eV, which is within this method's error, so it may not be stable at all. In such a compound of Nb, HSE06's gap may be too wide as well as too narrow, and the levels' depths err with it.", "The remaining notes are on the crystal's structure and ground state.", "The crystal lies 26 meV per atom above another structure of this formula, a measured one (COD 1008671) in space group P6_3/mmc."], "on_the_method": {"known_error": "This sort of defect wasn't checked systematically, but donors' levels deeper than 0.1 eV were 0.3 eV from measured ones on average, and anion vacancies' 0.5 eV."}}, "run_times": {"this_property": ["Our DFT code, r²SCAN single point (4 atoms, 256 k-points): 6 s on 4 vCPUs (AMD EPYC).", "Our DFT code, HSE06 single point with band energies (4 atoms, 256 k-points, bands at 2 k-points): 16 s on 16 vCPUs (AMD EPYC).", "Our DFT code, r²SCAN single point with band energies (4 atoms, 500 k-points, bands at 4 k-points): 5 s on 4 vCPUs (AMD EPYC).", "Our DFT code, r²SCAN DFPT Γ-point phonons, permittivity and Born charges with their ground state (4 atoms, 400 k-points, further k-points of its own for the field's response): 21 s on 4 vCPUs (AMD EPYC).", "pydefect, finite-size charge corrections, 16 runs: 2 to 3 s each on 4 vCPUs (AMD EPYC), summing to 34 s.", "Its runs, timed or not, include those on the perfect crystal, and the semilocal search for the defect's structures."]}}